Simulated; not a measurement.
{"step": "CHCHCHCCHO* + O* → CHCHCHCCO* + OH*", "face": "Cu(111)", "about": "Part of a network of reactions for the thermal atomic layer deposition of Cu on itself. The slab was cut from the crystal at rev-vdW-DF2's lattice (a = 3.608 Å), and is 6.2 Å thick, with its lowest 50% of atoms held. In rev-vdW-DF2's tests of this slab with Cl, CO and an adatom, a finer k-mesh than the energies' moved an energy of adsorption by up to 0.02 eV (1.4%), a wider cell (where the site was the same) by 0.03 eV (2.2%), and more held layers by 0.04 eV (3.0%), where the percentages are of those energies' mean size.", "method": "Plane-wave PAW DFT in our DFT code. rev-vdW-DF2 made the structures and vibrations, from starts that learned potentials proposed, and r²SCAN+rVV10, optB88-vdW and RPBE are single points on those structures. optB88-vdW is close kin to rev-vdW-DF2, so their agreement shows little, and RPBE has no dispersion, so it binds large fragments too weakly. A star marks what is adsorbed. Each fragment is alone in its cell on a clean face, where a film that grows is crowded and rough. Energies are electronic, with no zero-point energy unless they say so. The slab is Cu64, with its lowest 32 atoms held, in a cell of 0.90 nm² by 22.5 Å, with a dipole correction. Its k-mesh is 2×2 shifted for structures and 4×4 shifted for energies, which are extrapolated from a Gaussian smearing of 0.2 eV. Each energy had a search for lower electronic states. rev-vdW-DF2's also tested for a magnet, and the other methods have spin only where it found one. Wavenumbers are with the slab held still, so by the reduced mass the stretch of a bond to one of its atoms is too low, by up to about half where that atom is much the lighter. Reactants and products are each at their lowest found, and apart, from runs that aren't among those timed here. Atoms count as bonded within 1.22 times the sum of their covalent radii plus 0.1 Å, and hollows of different stacking aren't told apart.", "search": "The learned potential PET-MAD began 18 scans and 40 guesses with the bonds half made, and refined the lowest, which it also tried at 24 other places. Another learned potential climbed from 32 copies of the lowest tops. DFT tried 4 of the lowest paths, and a lower one may exist. Moves between sites and conformers are taken to be faster than the step. One calculator jumped between all these structures, which is the likely cause of any warning on its trajectory's energy.", "known_errors": ["Against 15 barriers of small molecules on Ru, Rh, Ir and NiAl, derived from measurements (three are those of functionals that match molecular beams, one of them RPBE), the mean absolute error was 0.41 eV (46% of the mean size) in rev-vdW-DF2, 0.50 (55%) in r²SCAN+rVV10, 0.35 (39%) in optB88-vdW and 0.16 (18%) in RPBE. On average rev-vdW-DF2 put the 7 from the gas 0.56 eV (77%) too low, the 5 splittings on the surface 0.29 eV (31%) too low and the 3 recombinations 0.28 eV (22%) too high. In rev-vdW-DF2, 29 differences between them of over 0.2 eV (0.87 on average) were 58% off, and 86% had the right sign. So rev-vdW-DF2 missed our pass mark (0.2 eV and 25%, with differences under 50% off and 85% right in sign). RPBE met it. Trends between faces are barely tested. No measured case had a halogen, a precursor or a large ligand, or was on Mo or a silicide.", "A random 162 steps were searched again on PET-MAD alone, about three times as hard and from another seed. In rev-vdW-DF2 its top was over 0.1 eV lower (about 14% of a typical barrier) in 24, and that much higher in 11. Only 10 of the lower ones were converged saddles that lead to the products, and those were at most 0.5 eV lower.", "As a test of the program alone, VASP made r²SCAN+rVV10 single points on the same structures for 1099 steps of smaller fragments without spin. Its barriers differed from our DFT code's by a mean 0.004 eV (0.6% of their mean size), and by at most 0.03."], "outcome": "The top is a saddle that was converged on DFT's forces, with a negative curvature along its mode. DFT relaxations from its two sides gave the structures before and after it. Those could stop at 0.05 eV/Å, so either may be a shelf and no true minimum.", "top_above_the_reactants_eV": {"rev-vdW-DF2": 1.32, "r²SCAN+rVV10": 1.37, "optB88-vdW": 1.42, "RPBE": 1.51, "range": "0.19 eV, 14% of their mean size (0.10 eV without RPBE)"}, "reaction_energy_eV": {"rev-vdW-DF2": -0.12, "r²SCAN+rVV10": -0.17, "optB88-vdW": -0.03, "RPBE": -0.09, "range": "0.14 eV, 137% of their mean size (0.14 eV without RPBE)", "signs": "too near zero to tell"}, "rates": {"about": "By transition-state theory, at kT/h over the highest in free energy of the top and the two sides, with no tunnelling, diffusion or count of equivalent paths. Where two fragments meet, a constant is per site, and is to be multiplied by both coverages. The adsorbate's atoms vibrate harmonically on a rigid slab, with imaginary modes and those under 50 cm⁻¹ raised to that, which understates the entropy of what is loosely bound.", "°C": [200, 300, 400], "forward": {"rev-vdW-DF2_zero_point_change_to_the_top_eV": -0.19, "rev-vdW-DF2_prefactor_over_the_top_at_300_°C_per_s": "1.4e+13", "log10_rate_constant_per_s": {"rev-vdW-DF2": [1.0, 3.2, 4.7], "r²SCAN+rVV10": [0.4, 2.7, 4.4], "optB88-vdW": [-0.1, 2.3, 4.0], "RPBE": [-1.1, 1.5, 3.3], "range": [2.1, 1.7, 1.4], "range_without_RPBE": [1.1, 0.9, 0.7]}}, "backward": {"rev-vdW-DF2_zero_point_change_to_the_top_eV": -0.14, "rev-vdW-DF2_prefactor_over_the_top_at_300_°C_per_s": "1.8e+12", "log10_rate_constant_per_s": {"rev-vdW-DF2": [-1.5, 0.9, 2.5], "r²SCAN+rVV10": [-2.6, 0.0, 1.8], "optB88-vdW": [-1.7, 0.8, 2.5], "RPBE": [-3.3, -0.6, 1.3], "range": [1.8, 1.5, 1.2], "range_without_RPBE": [1.1, 0.9, 0.7]}}}, "in_rev-vdW-DF2": {"apart": {"CHCHCHCCHO*": "C to 3 Cu; C to 2 Cu; O to 1 Cu", "O*": "O to 3 Cu", "CHCHCHCCO*": "C to 3 Cu; C to 1 Cu (×2); C to 2 Cu", "OH*": "O to 3 Cu"}, "along_the_path": {"before": {"eV_against_the_top_on_the_structures_mesh": -1.09, "parting_C8–H9_Å": 1.11, "forming_H9–O11_Å": 3.19, "bonded": "C to 3 Cu; C to 1 Cu; C to 2 Cu; O to 1 Cu; O to 3 Cu"}, "top": {"eV_against_the_top_on_the_structures_mesh": 0.0, "parting_C8–H9_Å": 1.36, "forming_H9–O11_Å": 1.27, "bonded": "C to 3 Cu; C to 1 Cu (×2); C to 2 Cu; O to 3 Cu"}, "after": {"eV_against_the_top_on_the_structures_mesh": -1.45, "parting_C8–H9_Å": 3.89, "forming_H9–O11_Å": 0.97, "bonded": "C to 3 Cu; C to 1 Cu (×2); C to 2 Cu; O to 3 Cu"}}, "at_the_top": {"bonds_to_the_slab_Å": {"C1–Cu(s)": [1.96, 2.13, 2.21], "C5–Cu(s)": [2.25], "C7–Cu(s)": [1.99, 2.15], "C8–Cu(s)": [2.3], "O11–Cu(s)": [1.93, 1.94, 2.21]}, "own_bonds_Å": {"C1–C3": 1.4, "C3–C5": 1.44, "C5–C7": 1.42, "C7–C8": 1.45, "C8–H9": 1.36, "C8–O10": 1.25}, "bader_charge_e": -1.75, "bader_charges_e": {"C1": -0.41, "C3": -0.04, "C5": -0.08, "C7": -0.29, "C8": 0.65, "O10": -1.08, "O11": -0.98}, "work_function_eV": {"clean": 5.02, "with_it": 4.79}, "d_band_centre_of_the_bonded_atoms_when_clean_eV": -2.44, "largest_move_of_a_slab_atom_Å": 0.15, "wavenumbers_cm-1": "1554i 80 109 127 134 181 235 253 313 324 354 373 400 441 480 596 661 691 832 897 918 996 1151 1205 1229 1261 1267 1369 1417 1469 2862 2989 3015", "structure_Å": "C1 0.00 0.00 1.51; H2 -0.21 -0.96 2.03; C3 -0.42 1.09 2.29; H4 -1.10 0.89 3.13; C5 0.02 2.46 2.23; H6 -0.51 3.12 2.93; C7 1.18 3.02 1.64; C8 1.54 4.37 2.04; H9 0.44 5.17 2.04; O10 2.65 4.93 2.10; O11 -0.40 5.85 1.37; Cu(s) -1.49 0.63 0.12; Cu(s) -0.21 -1.60 0.01; Cu(s) 1.17 0.50 0.02; Cu(s) -0.24 2.86 0.03; Cu(s) 2.33 2.69 0.04; Cu(s) 1.05 5.07 -0.10; Cu(s) -0.16 7.30 0.11; Cu(s) -1.58 5.01 0.09"}}, "run_times": ["a search for a fragment's poses with the learned potential PET-MAD (74 atoms): 683 s on 16 vCPUs (Intel Xeon).", "a search for a step's saddles with the learned potential PET-MAD (75 atoms): 874 s on 16 vCPUs (AMD EPYC).", "rev-vdW-DF2 search for a saddle and its ends in our DFT code, with the learned potential PET-MAD choosing the steps, 2 runs (75 atoms): 961 to 1,156 s each on 16 vCPUs (AMD EPYC, Intel Xeon).", "rev-vdW-DF2 relaxation of a slab in our DFT code (64 atoms): 33 s on 16 vCPUs (AMD EPYC).", "rev-vdW-DF2 single point on a slab in our DFT code, with a search for lower electronic states, 3 runs (64 to 75 atoms): 61 to 358 s each on 16 vCPUs (AMD EPYC, Intel Xeon).", "r²SCAN+rVV10 single point on a slab in our DFT code, with a search for lower electronic states, 2 runs (64 to 75 atoms): 156 to 254 s each on 16 vCPUs (AMD EPYC, Intel Xeon).", "optB88-vdW single point on a slab in our DFT code, with a search for lower electronic states, 2 runs (64 to 75 atoms): 51 to 169 s each on 16 vCPUs (AMD EPYC, Intel Xeon).", "RPBE single point on a slab in our DFT code, with a search for lower electronic states, 2 runs (64 to 75 atoms): 42 to 59 s each on 16 vCPUs (AMD EPYC, Intel Xeon).", "searches for saddles and their ends with a learned potential, and not DFT (75 atoms): 21 s on one shared H100.", "rev-vdW-DF2 force constants of an adsorbate by finite differences in our DFT code, 2 runs (75 atoms): 494 to 981 s each on 16 vCPUs (Intel Xeon)."]}